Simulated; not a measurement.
{"formula": "Cu3FeCr8Se16", "space_group": "P-4m2", "property": "relaxed structure and formation energy", "method": {"name": "r²SCAN", "program": "dft", "known_error": "On magnetic metals in our tests, it missed measured formation enthalpies by 0.08 eV per atom and volumes by 2% on average. Its competing phases and elements may have used any of our builds. Put on one zero, their energies agreed within 0.13 meV per atom in nine of ten, but about one magnetic run in fifty ended in another state."}, "notes": ["A learned potential took the relaxation's first steps, and DFT finished it. No distortion of lower symmetry was looked for, except any that an order of spins or orbitals brings, so the crystal may be unstable against one.", "The hull is built from a list of measured and predicted phases of these elements, in the same method. Most of those were relaxed by a learned potential and then loosely by DFT, which in a few left the potential's cell as it was.", "In our tests the cohesive energies of 22 transition metals missed by 0.4 eV per atom on average, and a compound carries its elements' errors in proportion.", "The states at the Fermi level are averaged over about 0.1 eV.", "A label such as Cu1 counts that element's sites, in the structure's order.", "Our list of phases has no other structure of this formula, so none was compared.", "Without a U, r²SCAN can turn an insulating sulfide or selenide with moments into a metal, as r²SCAN did GaV₄S₈ in our tests, though most such metals had no gap in HSE06 either.", "r²SCAN can give a metal moments that are too large, or that the real one lacks, and can choose the wrong order."], "caution": "Some of these results are doubtful; see the notes after them.", "values": {"formation_energy_eV_per_atom": -0.718, "energy_above_hull_meV_per_atom": 1, "cohesive_energy_eV_per_atom": 3.74, "band_gap_eV": 0.0, "states_at_fermi_level_per_eV_per_atom": 0.23, "unenhanced_sommerfeld_coefficient_mJ_per_K2_per_mol_of_atoms": 0.55, "density_g_per_cm3": 5.67, "volume_Å3_per_atom": 20.14, "magnetic_order": "ferrimagnetic", "kind_of_order_is_decided_in_this_method": true, "net_moment_μB_per_formula_unit": 17.69, "dimensions_of_bonding": 3, "is_polar": false, "nearest_neighbours_Å": {"Cu–Se": 2.38, "Fe–Se": 2.39, "Cr–Se": 2.49}, "neighbours": {"Cu1 and Cu2": "4 Se at 2.38 to 2.39 Å [CuSe₄ tetrahedron]", "Fe": "4 Se at 2.39 Å [FeSe₄ tetrahedron]", "Cr1 and Cr2": "6 Se at 2.49 to 2.55 Å [CrSe₆ octahedron, angles 86 to 94°]", "Se1, Se2 and Se4": "1 Cu at 2.38 to 2.39 Å and 3 Cr at 2.49 to 2.54 Å", "Se3": "1 Fe at 2.39 Å and 3 Cr at 2.55 Å"}, "shortest_distances_of_other_pairs_Å": {"Cr–Cr": 3.62}, "lowest_mixture_of_other_formulas": [{"formula": "CuCr2Se4", "space_group": "Fd-3m", "share_of_atoms": 0.5, "formation_energy_eV_per_atom": -0.709, "structure_is_from": "the Materials Project"}, {"formula": "CuFeCr4Se8", "space_group": "F-43m", "share_of_atoms": 0.5, "formation_energy_eV_per_atom": -0.728, "structure_is_from": "the Materials Project"}], "energy_above_that_mixture_meV_per_atom": 1}, "structure": {"cell": {"a": 7.36, "c": 10.411}, "sites": [["Cu", "1a", 0, 0, 0], ["Cu", "2g", 0, 0.5, 0.2494], ["Fe", "1c", 0.5, 0.5, 0.5], ["Cr", "4j", 0.246, 0, 0.3746], ["Cr", "4k", 0.2499, 0.5, 0.8777], ["Se", "4j", 0.2342, 0, 0.6181], ["Se", "4j", 0.2644, 0, 0.1319], ["Se", "4k", 0.2351, 0.5, 0.6328], ["Se", "4k", 0.2641, 0.5, 0.117]], "relaxed_in": "r²SCAN", "before_relaxation": {"source": "a guess, made by putting other elements into another crystal's structure, and relaxing or resizing it with learned potentials", "space_group": "P-4m2", "cell": {"a": 7.381, "c": 10.436}, "sites": [["Cu", "1a", 0, 0, 0], ["Cu", "2g", 0, 0.5, 0.249], ["Fe", "1c", 0.5, 0.5, 0.5], ["Cr", "4j", 0.2449, 0, 0.3751], ["Cr", "4k", 0.2507, 0.5, 0.8775], ["Se", "4j", 0.2353, 0, 0.6183], ["Se", "4j", 0.2649, 0, 0.1324], ["Se", "4k", 0.2354, 0.5, 0.6322], ["Se", "4k", 0.264, 0.5, 0.1171]]}}, "notes_on_the_results": {"notes": ["Through its 4 Se, each Cu shares corners with 12 Cr. Through its 4 Se, Fe shares corners with 12 Cr. Through its 6 Se, Cr1 shares edges with 6 Cr, and corners with 4 Cu and 2 Fe. Through its 6 Se, Cr2 shares edges with 6 Cr, and corners with 5 Cu and 1 Fe.", "The formation energy is relative to fcc Cu, ferromagnetic bcc Fe, antiferromagnetic bcc Cr and trigonal Se.", "The relaxed crystal is itself among the listed phases, one built by analogy with a form of Cu₃CoCr₈Se₁₆.", "The Fe ions lie on a symmetry axis and, by a rough count from the net moment, may have their d level partly filled, and no run started from a Jahn–Teller distortion that alternates from ion to ion. So r²SCAN could have missed a gap that needs such a distortion, or an order of the orbitals or charges."]}, "run_times": {"relaxation_and_ground_state": ["The learned potential PET-OMat, first guess at the structure, which DFT may not use (28 atoms): 9 s on 4 vCPUs (AMD EPYC).", "r²SCAN single point (28 atoms, 36 k-points, spin-polarised): 1.7 min on 4 vCPUs (Intel Xeon).", "r²SCAN single point, 68 runs: from 21 s (28 atoms, 96 k-points, light settings) to 4.8 min (56 atoms, 48 k-points, spin-polarised, light settings) on 16 vCPUs, summing to 2.0 h.", "r²SCAN relaxation, 2 runs (28 atoms, spin-polarised): 84 s (72 k-points, 5 steps) and 1.7 min (64 k-points, 4 steps) on 16 vCPUs (Intel Xeon).", "r²SCAN single point with band energies (28 atoms, 150 k-points, bands at 66 k-points, spin-polarised): 2.5 min on 16 vCPUs (Intel Xeon).", "Together these used 34 vCPU-hours."]}}